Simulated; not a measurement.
{"film": "Mo", "face": "Mo(321)", "precursor": "Mo(CO)6", "co_reactants": ["NH3"], "about": "A calculated cycle of thermal atomic layer deposition (ALD), in growth on one face of the film itself, so it says nothing of nucleation on another material. Its values are calculated, and use a measurement only where they say so. The precursor and the process may never have been tried, and volatility wasn't calculated. * marks an adsorbed species, (g) a gas and (s) a solid. Formulas show which atoms are joined, and no multiple bonds.", "caveat": "In rev-vdW-DF2's tests of this slab with Cl, CO and an adatom, a finer k-mesh than the energies' moved an energy of adsorption by up to 0.02 eV (0.9%), a wider cell (where the site was the same) by 0.010 eV (0.5%), and more held layers by 0.007 eV (0.4%), where the percentages are of those energies' mean size.", "series": ["Thermal ALD on Mo(321) with NH3, in which the metal's precursor changes", "Thermal ALD on Mo(321) from Mo(CO)6, in which the co-reactant changes", "Thermal ALD from Mo(CO)6 and NH3, in which the film or its face changes"], "conditions": "Mo(CO)6 at 10 Pa for 2 s, then NH3 at 100 Pa for 10 s, each followed by 5 s in vacuum.", "method": {"slab": "The slab was cut from the crystal at rev-vdW-DF2's lattice (a = 3.149 Å), and is 8.2 Å thick, with its lowest 45% of atoms held. It has narrow (110) terraces, between close-packed steps.", "dft": "Plane-wave PAW DFT in our DFT code. Each adsorbed fragment and each step was calculated alone on a slab about 11 to 14 Å wide. Learned potentials proposed poses and paths, and rev-vdW-DF2 gave the structures and the adsorbates' harmonic vibrations. r²SCAN+rVV10, optB88-vdW and RPBE are single points on those. optB88-vdW is close kin to rev-vdW-DF2, so their agreement shows little. RPBE has no dispersion, and can leave a molecule unbound on those structures, which acts as a false barrier to its landing, so its kinetics means little for bulky precursors.", "network": "The steps were listed by rule: the loss of each ligand, the scissions of small fragments, chosen transfers of H and of ligands, and the ways to volatile products. A step outside that list may be faster. A metal complex or silane that any of our cycles doses is taken only in the pose in which it lands, even where a step makes it on the face. Some have a form that is lower by 0.2 to about 2 eV, so such a step can be far too slow. No step here joins C* to C2*, which can matter. ", "rates": "Harmonic transition-state theory, on the adsorbates' own modes less a saddle's lowest, with those under 50 cm⁻¹ raised to that, and ideal gases with their full entropy. There's no tunnelling, and equivalent paths count once. Diffusion and a molecule's landing in its adsorbed state are assumed to have no barrier. An atom joins or leaves a solid, with no barrier, as a bare adatom. On a flat face a lone one usually lies well above the solid, so the last ligand may leave more easily at a real step or island. A metal atom can also do so with one of the face's O, as at a kink, and in a further run with one halogen. Either can give etching, which may or may not be real. Where DFT's layers of a compound film's own elements, or of Al or Zn, gather into islands, atoms also pass straight between those and the solids, which can speed etching as well as growth, though a step's values are a lone adatom's. Other atoms first have to leave theirs.", "simulation": "Our own mean-field rate equations, with 15 sites a nm² and nothing fitted to measurements, ran from the clean face for up to 100 cycles. Residues can go on building up for thousands, so even a growth that isn't marked as still changing may later fall, or stop. By-products never return, one with a metal, Si or B but no C or H leaves no faster than its vapour pressure in that functional allows (where it isn't also a reactant, and the calculated solids and 100 Pa of O2 can make it up; RPBE's is often many powers of ten above the others', and can give false etching), and the face keeps its structure. In a cycle, residues stay on top and block the face, and a solid that their chemical potentials favour is only noted. The precursor was also run by itself, on the steps that all its cycles on this face share, and once more with its metal's carbides, nitrides, oxides and phosphides free to grow and one atomic layer of the film within reach. Any carbon of its own can also become graphite, with no barrier, in a third such run, and in no other. In those three its own O, and its N except on a nitride, are crowded as its other fragments are. No other solid has a surface of its own, so the model can miss the growth of an oxide that ends a real window. The cycles ended sooner only where they repeated exactly, or were very slow to integrate. Any others are marked as still changing if their deposit varied by over 5% plus 0.005 atoms a nm² in the last 30, unless they swing. A swing's mean can depend on the time steps. Bare foreign adatoms that are under 1e-20 a site name no solid, unless the face also holds islands of them, or bare carbon chains.", "crowding": "A fragment's binding weakens as in DFT's layers of it, or of one with the same two or more atoms other than H, and steeply beyond the densest, which a small cell can make too sharp for a large ligand. Any other, and NH3, is raised by the layer's spreading pressure times its van der Waals footprint, and if it's volatile by at most its binding. Any attraction in DFT's layers is left out, unless single atoms gather into islands. A gas with a calculated vapour pressure counts as volatile above 1e-4 Pa, a sharp switch that can itself start or stop the growth. Only this cycle's own layers lend their curves, so another cycle on this face may crowd the same fragment differently. A molecule that may lie on top of the layer takes almost no room, so one that evaporates slowly can pile up past a layer. A metal complex's saddle is raised as its reactants are, and any other by the mean of its two sides. There are no hydrogen bonds between unlike species, so NH3 and H2O are hindered too much. In 5678 of our rev-vdW-DF2 calculations of a fragment or a saddle in a layer of another, made after this rule was chosen, the mean rise was 0.52 eV, and 0.80 eV by this rule, whose mean error was 0.50 eV (77% of the rises' mean size). 40% of those layers were of O, CO, Cl or F, and 75% on pure metals. A full layer can jam, since a step's products need their whole size in it, which can give a false lack of growth. Growth can be very sensitive to those sizes: making one residue 7% smaller cut one cycle's a hundredfold, and giving fragments that differ only in H their own sizes, in place of one, moved some onsets by over 200 K, in several functionals alike. The model also assumes that H crowds only H, that bare metal atoms crowd only each other, that a co-reactant's own O, N, halogen, Si, B, Al or Zn species crowd only each other (but for O beside a halide or oxide precursor), and that all the rest crowd each other. In DFT's layers those groups do crowd each other. The assumption stands in for a real layer's defects and for reactions on top of it, so the groups' amounts can add up to more than a real face holds. One further run has a single group."}, "checks_against_measurements": ["This model missed our pass mark against published processes (70% of each outcome right, and temperatures within 50 K, better than guessing their median and 75% in order). So did an earlier version, whose cases guided its changes. It ran at its own doses, on flat faces, and is fitted to no case, but wasn't built blind to any. Growth counted, self-limited or not, at any temperature that the paper tried, unless one foreign solid stayed favoured. The figures are rev-vdW-DF2's. Its new cases are too few for a pass. Of 6 processes that grew the metal, it grew it in 3, but all of those are just old cases with one more dose. In 6 that grew an oxide or a nitride, it grew no metal, but nothing else either. For 7 precursors, its temperatures of decomposition were a mean 219 K from the published ones (42% of the absolute temperature; +162 K with its sign), or 120 K (23%; +40 K) if their carbon can become graphite, against 85 K for guessing their median. Many of the published ones are only upper bounds, and one is disputed. On the old cases, which are no test of the changes, it grew the metal in 19 of the 24 that did (RPBE in 4, and rev-vdW-DF2 in 2 if every adsorbate crowds every other), and wrongly in 3 of the 11 that didn't. It was off by 78 K (16%; +58 K) in 18 lowest reported temperatures of growth, against 47 K for guessing, and by 267 K (50%; +255 K) in 8 of decomposition, or 126 K (24%; +37 K) with graphite, against 86 K. Temperatures outside 50 to 650 °C count as those ends, and without graphite 9 of the 15 precursors didn't decompose below 650 °C. Most of the processes that grew the metal burn the ligands of Ru, Rh or Ir, and none confirms the model's growth from a chloride, or of a silicide or an aluminide.", "Against the tabulated enthalpies of 26 whole reactions of 12 precursors (halides, carbonyls and RuO₄), for each molecule of precursor, the mean absolute error was 1.57 eV (47% of the mean size) in rev-vdW-DF2, 1.59 (47%) in r²SCAN+rVV10, 1.94 (57%) in optB88-vdW and 1.76 (52%) in RPBE. Every one was too far uphill in every method, so the methods' spread doesn't show this error. VASP repeated three of them in all but RPBE, and was a further 0.05 to 0.36 eV uphill (2% to 13% of the error). In rev-vdW-DF2, 93 differences between them of over 0.3 eV (5.1 on average) were 15% off, and 95% had the right sign. So rev-vdW-DF2 missed our pass mark (0.5 eV and 15%). For 3 that burn two precursors' ligands, the mean absolute error was 5.53 eV (8.9% of the mean size) in rev-vdW-DF2, 4.46 (7.1%) in r²SCAN+rVV10, 5.67 (9.1%) in optB88-vdW and 4.88 (7.8%) in RPBE. So rev-vdW-DF2 missed our pass mark (the same).", "Against 15 barriers of small molecules on Ru, Rh, Ir and NiAl, derived from measurements (three are those of functionals that match molecular beams, one of them RPBE), the mean absolute error was 0.41 eV (46% of the mean size) in rev-vdW-DF2, 0.50 (55%) in r²SCAN+rVV10, 0.35 (39%) in optB88-vdW and 0.16 (18%) in RPBE. On average rev-vdW-DF2 put the 7 from the gas 0.56 eV (77%) too low, the 5 splittings on the surface 0.29 eV (31%) too low and the 3 recombinations 0.28 eV (22%) too high. In rev-vdW-DF2, 29 differences between them of over 0.2 eV (0.87 on average) were 58% off, and 86% had the right sign. So rev-vdW-DF2 missed our pass mark (0.2 eV and 25%, with differences under 50% off and 85% right in sign). RPBE met it. Trends between faces are barely tested. No measured case had a halogen, a precursor or a large ligand, or was on Mo or a silicide.", "Against 9 binding energies of H, O and small molecules on Ru, Rh and Ir, derived from measurements, the mean absolute error was 0.33 eV (29% of the mean size) in rev-vdW-DF2, 0.49 (43%) in r²SCAN+rVV10, 0.33 (29%) in optB88-vdW and 0.29 (25%) in RPBE. In rev-vdW-DF2, all of them were too strong. RPBE's error is mostly that of NH₃ and two alkanes, which it binds too weakly or not at all. In rev-vdW-DF2, 7 differences between them of over 0.2 eV (0.61 on average) were 25% off, and 100% had the right sign. So rev-vdW-DF2 missed our pass mark (0.2 eV and 25%, with differences under 50% off and 85% right in sign). Trends between faces are barely tested. No measured case had a halogen, a precursor or a large ligand, or was on Mo or a compound."], "this_network": {"fragments": 52, "steps": {"with a saddle": 81, "with no saddle on their lowest proposed path": 3}, "layers": 16}, "how_steps_are_given": "Each functional's list is the reaction energy and the barrier (electronic, in eV), and log10 of the rate constant per second at 200, 300 and 400 °C. All are for the bare face, and count from reactants that lie apart, so crowding changes them. A rate is the constant times each reactant's coverage, and a landing's is for one site at its dose's pressure. The bonds and the prefactor are rev-vdW-DF2's, and the prefactor goes with the electronic barrier at 300 °C. The lists of fastest steps rank only scissions, chosen transfers and desorption, and not additions or most other reverse steps, which may be faster.", "cycle": {"simulation": "rev-vdW-DF2's at 100 °C", "outcome": "unlimited growth, with solid C favoured", "its last cycle's balance for each Mo atom, to two figures, without traces but with side reactions, which an endless supply of gas can make huge": "0.99 Mo(CO)6(g) → Mo(s) + 6 CO(g)", "route": "One closed route along that cycle's net flows, for one unit of Mo. Others run beside it, so its net reaction needn't be the balance. On balance this route takes up no NH3.", "net": {"reaction": "Mo(CO)6(g) → Mo(s) + 6 CO(g)", "electronic energy, and free energy at 200, 300 and 400 °C with each gas at 1 bar, in eV": {"rev-vdW-DF2": [5.08, 1.32, 0.61, -0.1], "r²SCAN+rVV10": [5.26, 1.5, 0.79, 0.09], "optB88-vdW": [5.06, 1.31, 0.59, -0.11], "RPBE": [4.55, 0.79, 0.07, -0.63]}, "agreement": "The functionals agree on the sign at 300 °C, where they differ by up to 0.72 eV, or 140% of its mean size.", "by_other_methods": {"about": "Enthalpy at 298 K, partly from measurement. The gases and the solid's free atoms are in each method, in Gaussians, with rev-vdW-DF2's vibrations. The atoms condense by their elements' measured enthalpies of sublimation (CRC Handbook, 2000), and a compound forms from its elements in rev-vdW-DF2. It has no spin–orbit coupling, whose lowering of a heavy atom would put deposition further downhill. No rate or simulation uses it. Against the tabulated enthalpies of 12 reductions of gaseous halides and oxides by H₂, the mean absolute error was 0.46 eV (20% of the mean size) in ωB97M-V, 0.55 (23%) in ωB97M(2) and 0.35 (15%) in CCSD(T). So ωB97M-V missed our pass mark (0.5 eV and 15%). On the 26 reactions by which the slabs' methods were checked, the mean absolute error was 0.72 eV (21% of the mean size) in ωB97M-V, 0.85 (25%) in ωB97M(2) and 0.32 (9.4%) in CCSD(T). On the 3 that burn ligands, the mean absolute error was 1.68 eV (2.7% of the mean size) in ωB97M-V, 1.68 (2.7%) in ωB97M(2) and 0.32 (2.1%) in CCSD(T) (on the 1 that gave a value). No scored case had Rh or Ir.", "enthalpy_at_25_°C_eV": {"CCSD(T)": 2.57, "ωB97M-V": 2.15, "ωB97M(2)": 3.05}}}, "doses": [{"dose": "Mo(CO)6", "sum": "Mo(CO)6(g) → Mo(s) + 6 CO(g)", "steps": [{"step": "Mo(CO)6(g) → Mo(CO)6*", "rev-vdW-DF2": [-5.35, 0.0, 3.7, 3.7, 3.6], "r²SCAN+rVV10": [-5.97, 0.0, 3.7, 3.7, 3.6], "optB88-vdW": [-4.94, 0.0, 3.7, 3.7, 3.6], "RPBE": [-2.4, 0.0, 3.7, 3.7, 3.6]}, {"step": "Mo(CO)6* → Mo(CO)5* + CO*", "rev-vdW-DF2": [-1.11, 0.02, 12.4, 12.5, 12.5], "r²SCAN+rVV10": [-1.24, 0.0, 12.7, 12.7, 12.7], "optB88-vdW": [-0.99, 0.02, 12.4, 12.4, 12.5], "RPBE": [-0.91, 0.01, 12.5, 12.5, 12.5], "bonds_at_the_saddle": "Mo–C 2.39 Å", "log10_prefactor": 12.6}, {"step": "Mo(CO)5* → Mo(CO)4* + CO*", "rev-vdW-DF2": [-1.05, 0.18, 10.7, 11.1, 11.4], "r²SCAN+rVV10": [-1.3, 0.07, 11.9, 12.1, 12.2], "optB88-vdW": [-1.03, 0.1, 11.6, 11.9, 12.0], "RPBE": [-1.04, 0.0, 13.0, 13.1, 13.1], "bonds_at_the_saddle": "Mo–C 2.71 Å", "log10_prefactor": 12.7}, {"step": "Mo(CO)4* → Mo(CO)3* + CO*", "rev-vdW-DF2": [-0.54, 0.51, 6.9, 7.8, 8.5], "r²SCAN+rVV10": [0.49, 7.1, 8.0, 8.6], "optB88-vdW": [-0.45, 0.56, 6.4, 7.4, 8.1], "RPBE": [-0.28, 0.71, 4.8, 6.1, 7.0], "bonds_at_the_saddle": "Mo–C 2.82 Å", "log10_prefactor": 12.3}, {"step": "Mo(CO)3* → Mo(CO)2* + CO*", "rev-vdW-DF2": [-0.2, 0.42, 8.6, 9.4, 9.9], "r²SCAN+rVV10": [-0.15, 0.44, 8.3, 9.2, 9.8], "optB88-vdW": [-0.19, 0.4, 8.8, 9.5, 10.1], "RPBE": [-0.29, 0.35, 9.3, 10.0, 10.4], "bonds_at_the_saddle": "Mo–C 3.01 Å", "log10_prefactor": 13.0}, {"step": "Mo(CO)2* → Mo(CO)* + CO*", "rev-vdW-DF2": [0.27, 5.7, 6.9, 7.8], "r²SCAN+rVV10": [0.29, 0.67, 5.5, 6.8, 7.6], "optB88-vdW": [0.29, 0.62, 6.0, 7.2, 8.0], "RPBE": [0.34, 0.6, 6.2, 7.3, 8.1], "bonds_at_the_saddle": "Mo–C 2.92 Å", "log10_prefactor": 12.6}, {"step": "Mo(CO)* → Mo* + CO*", "rev-vdW-DF2": [0.22, 0.49, 8.0, 9.0, 9.7], "r²SCAN+rVV10": [0.35, 0.66, 6.2, 7.5, 8.4], "optB88-vdW": [0.16, 0.35, 9.5, 10.2, 10.7], "RPBE": [0.07, 0.07, 12.4, 12.6, 12.8], "bonds_at_the_saddle": "Mo–C 2.79 Å", "log10_prefactor": 13.3}, {"step": "CO* → CO(g)", "times": "6", "rev-vdW-DF2": [2.23, 2.23, -7.3, -3.2, -0.4], "r²SCAN+rVV10": [2.42, 2.42, -9.3, -4.9, -1.8], "optB88-vdW": [2.12, 2.12, -6.1, -2.3, 0.4], "RPBE": [1.59, 1.59, -0.5, 2.4, 4.4], "log10_prefactor": 16.4}, {"step": "Mo* → Mo(s)", "reaction_energy_eV": {"rev-vdW-DF2": -0.52, "r²SCAN+rVV10": -0.58, "optB88-vdW": -0.5, "RPBE": -0.5}}]}]}, "competing_reactions": {"fastest_steps_of_each_reactant_and_ligand": {"Mo(CO)6*": [{"step": "Mo(CO)6* → Mo(CO)5* + CO*", "values": "as above"}, {"step": "Mo(CO)6* → Mo(CO)6(g)", "rev-vdW-DF2": [5.35, 5.35, -37.9, -27.8, -20.7], "r²SCAN+rVV10": [5.97, 5.97, -44.5, -33.2, -25.3], "optB88-vdW": [4.94, 4.94, -33.5, -24.2, -17.7], "RPBE": [2.4, 2.4, -6.5, -1.9, 1.3], "log10_prefactor": 19.3}], "NH3*": [{"step": "NH3* + N* → NH2* + NH*", "rev-vdW-DF2": [-1.04, 0.44, 8.8, 9.3, 9.7], "r²SCAN+rVV10": [-1.16, 0.51, 8.0, 8.6, 9.1], "optB88-vdW": [-1.04, 0.46, 8.6, 9.1, 9.6], "RPBE": [-0.95, 0.64, 6.7, 7.6, 8.2], "bonds_at_the_saddle": "N–H 1.26 Å, N–H 1.36 Å", "log10_prefactor": 13.2}, {"step": "NH3* → NH2* + H*", "rev-vdW-DF2": [-1.3, 6.8, 7.7, 8.4], "r²SCAN+rVV10": [-1.47, 0.62, 7.0, 7.9, 8.5], "optB88-vdW": [-1.31, 0.68, 6.4, 7.4, 8.1], "RPBE": [-1.24, 0.74, 5.8, 6.9, 7.6], "bonds_at_the_saddle": "N–H 1.37 Å", "log10_prefactor": 13.4}, {"step": "NH3* + O* → NH2* + OH*", "rev-vdW-DF2": [-0.52, 0.64, 6.6, 7.5, 8.2], "r²SCAN+rVV10": [-0.62, 0.62, 6.8, 7.7, 8.4], "optB88-vdW": [-0.53, 0.67, 6.3, 7.3, 8.0], "RPBE": [-0.58, 0.61, 7.0, 7.8, 8.5], "bonds_at_the_saddle": "N–H 1.37 Å, H–O 1.25 Å", "log10_prefactor": 13.2}, {"step": "NH3* → NH3(g)", "rev-vdW-DF2": [1.19, 1.19, 3.4, 5.4, 6.7], "r²SCAN+rVV10": [1.3, 1.3, 2.2, 4.4, 5.9], "optB88-vdW": [1.19, 1.19, 3.4, 5.3, 6.7], "RPBE": [0.76, 0.76, 7.9, 9.1, 9.9], "log10_prefactor": 15.8}], "CO*": [{"step": "CO* → C* + O*", "rev-vdW-DF2": [-1.35, 0.55, 7.0, 7.9, 8.6], "r²SCAN+rVV10": [-1.5, 0.56, 6.8, 7.8, 8.5], "optB88-vdW": [-1.36, 0.54, 7.1, 8.0, 8.7], "RPBE": [-1.21, 0.62, 6.2, 7.3, 8.1], "bonds_at_the_saddle": "C–O 1.81 Å", "log10_prefactor": 12.8}, {"step": "CO* → CO(g)", "values": "as above"}]}, "the_precursor_alone": {"about": "One dose and purge of the precursor on the clean face at 400 °C, in rev-vdW-DF2's simulation.", "gases_given_off_less_taken_up_per_nm2": {"CO(g)": 16000, "Mo(CO)6(g)": -2700, "CO2(g)": 0.024}, "left_on_each_nm2": {"O*": 5.4, "C*": 4.0, "C2*": 0.72}, "one_of_its_routes": "Mo(CO)6(g) → Mo(s) + 6 CO(g)", "steps": [{"step": "Mo(CO)6(g) → Mo(CO)6*", "values": "as above"}, {"step": "Mo(CO)6* → Mo(CO)5* + CO*", "values": "as above"}, {"step": "Mo(CO)5* → Mo(CO)4* + CO*", "values": "as above"}, {"step": "Mo(CO)4* → Mo(CO)3* + CO*", "values": "as above"}, {"step": "Mo(CO)3* → Mo(CO)2* + CO*", "values": "as above"}, {"step": "Mo(CO)2* → Mo(CO)* + CO*", "values": "as above"}, {"step": "Mo(CO)* → Mo* + CO*", "values": "as above"}, {"step": "CO* → CO(g)", "times": "6", "values": "as above"}, {"step": "Mo* → Mo(s)", "values": "as above"}]}, "by_thermodynamics": {"about": "Each reactant's most favourable overall reaction by itself or with the film, whatever its rate, among the calculated solids and this network's gases, by rev-vdW-DF2's free energy at 300 °C.", "Mo(CO)6": {"reaction": "14 Mo(s) + Mo(CO)6(g) → 6 Mo2C(s) + 3 MoO2(s)", "electronic energy, and free energy at 200, 300 and 400 °C with each gas at 1 bar, in eV": {"rev-vdW-DF2": [-12.88, -11.18, -10.78, -10.4], "r²SCAN+rVV10": [-13.41, -11.72, -11.31, -10.93], "optB88-vdW": [-13.02, -11.33, -10.93, -10.54], "RPBE": [-7.84, -6.15, -5.75, -5.36]}, "agreement": "The functionals agree on the sign at 300 °C, where they differ by up to 5.56 eV, or 57% of its mean size."}, "NH3": {"reaction": "2 Mo(s) + NH3(g) → Mo2N(s) + 3/2 H2(g)", "electronic energy, and free energy at 200, 300 and 400 °C with each gas at 1 bar, in eV": {"rev-vdW-DF2": [-0.29, -0.78, -0.82, -0.86], "r²SCAN+rVV10": [-0.12, -0.61, -0.64, -0.69], "optB88-vdW": [-0.35, -0.84, -0.88, -0.92], "RPBE": [0.37, -0.12, -0.16, -0.2]}, "agreement": "The functionals agree on the sign at 300 °C, where they differ by up to 0.72 eV, or 115% of its mean size."}}, "decomposition_in_the_gas": {"method": "Single points in Gaussian bases in our DFT code, on PBE0-D3(BJ) structures, for the single steps that a search with the learned potential OrbMol-v2 found likeliest. Saddles have transition-state theory's rates, and bonds that break without one a ceiling, from rejoining at every collision. The rates are for 10 Pa of the vapour in 100 Pa of N2, and are forward ones alone, so less is lost where the products rejoin. Surfaces, chains and routes of several steps aren't counted, and can be far faster. Against 5 measured rates of silanes' and aluminium alkyls' eliminations at high pressure, the rates were off by a mean factor of 18.1 in ωB97M-V, 19.8 in PBE0-D3(BJ) and 86.0 in r²SCAN-D4. As free-energy barriers, in ωB97M-V, 8 differences between them of over 0.2 eV (0.68 on average) were 29% off, and 100% had the right sign. So ωB97M-V missed our pass mark (tenfold, with differences under 50% off and 85% right in sign). No transition metal's rate was checked, nor the slowing at low pressure. These rates aren't in the simulation.", "Mo(CO)6": {"fastest_at_400_°C": "Mo(CO)6 → Mo(CO)5 + CO", "log10 of a ceiling on the calculated channels' forward rate per second at 200, 300 and 400 °C": {"ωB97M-V": [1.6, 4.4, 5.6], "PBE0-D3(BJ)": [0.0, 3.2, 5.1], "r²SCAN-D4": [0.0, 3.2, 5.1], "ωB97M(2)": [0.3, 3.5, 5.2], "CCSD(T)": [1.2, 4.1, 5.5]}}, "NH3": {"fastest_at_400_°C": "NH3 → NH2 + H", "log10 of a ceiling on the calculated channels' forward rate per second at 200, 300 and 400 °C": {"ωB97M-V": [-38.2, -29.6, -23.6], "PBE0-D3(BJ)": [-36.8, -28.6, -22.7], "r²SCAN-D4": [-36.3, -28.1, -22.3], "ωB97M(2)": [-38.4, -29.8, -23.8], "CCSD(T)": [-37.9, -29.4, -23.5]}}}}, "simulated_growth": {"about": "Simulated every 25 °C. Growth is the metal's atoms a nm² in the last cycle, and counts from 0.15. It's unlimited, as in chemical vapour deposition, if it's over 30 or if a dose of the precursor by itself still deposits over a quarter as much after 200 to 1,900 s of it, on the shared steps, which lack any traps or routes that this cycle's add. That deposit may then still be changing, by tenfold or more. What one reactant deposits otherwise is named at about that share, and etching is a net loss of the metal. Such rates assume an endless supply of gas. Self-limited growth needn't be saturated, since the cycle may clear the residues that stop a reactant by itself. A window is where growth is self-limited, the metal's share of the deposit is within 9 at.% of the film's, the precursor doesn't go on depositing with its residues, and no foreign solid is named. One is named only if it's favoured at the end of every dose (in unlimited growth, of the precursor's), among the elements and the incomplete set of compounds, nearly all binary, that were calculated. The face also has to hold over one atom a nm² of each of its foreign elements, even if only in whole ligands, so a solid may be favoured within a window too. Of several, the one that gains most for each of its atoms is named, though another may be more stable. All four functionals put every checked deposition from a halide, a carbonyl or RuO4 too far uphill, by about half of its enthalpy's mean size, so a lack of growth, or etching, may be false even where they agree.", "doubt": "In the model all sites are alike, and each fragment and top has the best place that was found, so on this face every site can act as the step's edge, and the terraces have no paths of their own. The precursor's carbon has no sink in the model's main runs, so any that stays shuts the face, and limits the growth by assumption. A lack of deposition by the precursor alone, or a window's upper end, is therefore no sign that it's stable. In the other limit, if its carbon can also become graphite with no barrier, which may be too easy, the precursor alone first goes on depositing at 100 °C in rev-vdW-DF2. Only bare C atoms and chains become graphite, so any other fragments can jam the face, and delay that by over 100 K. Growth counts as self-limited at 175 °C in r²SCAN+rVV10; 150 to 200 °C in RPBE, though it's unlimited at a lower temperature. Only thresholds tell the two apart, so it may still rise in step with the dose. Near or below the simulated amounts of C* and N*, DFT's layers rebuild the face or react, so their saturation is unsure, and a real face may go on reacting.", "rev-vdW-DF2": {"outcomes": {"50 to 75 °C": "no growth of Mo, with solid C favoured", "100 °C": "unlimited growth, with solid C favoured", "125 °C": "unlimited growth, with solid C favoured; the precursor by itself deposits more if its residues can form Mo2C", "150 °C": "no growth of Mo, with solid C favoured; the precursor by itself deposits more if its residues can form Mo2C", "175 to 650 °C": "unlimited growth, with solid C favoured"}, "°C": [100, 150, 200, 250, 300, 350, 400], "Mo in a cycle": [0.28, 0.079, 3.0, 46, 120, 490, 2500], "Mo from the precursor alone, with no sink for its carbon": [0.24, 1.0, 1.3, 24, 130, 520, 1500], "the same if its residues can form solids": [0.24, 2.9, 0.42, 0.23, 0.17, 0.13, 0.099], "Mo from the precursor alone, if its residues can form solids, and its carbon graphite, with no barrier": [0.24, 2.9, 0.42, 0.23, 0.17, 0.13, 0.099], "still_changing_in_the_last_cycle": "125 to 175, 225 and 425 to 500 °C", "earlier_cycles_that_did_grow_where_the_last_doesn't,_if_ten_or_more": {"150 °C": 62}, "C left in broken ligands by its first dose": [1.9, 5.9, 6.0, 6.3, 6.0, 5.8, 5.4], "at_75_°C_where_the_cycles_give_no_growth": {"left_on_each_nm2": {"N*": 14, "H*": 9.6, "Mo(CO)4*": 1.9, "O*": 1.3}, "most_limiting_step": "CO* → CO(g), in the dose and purge of Mo(CO)6. Its barrier on the bare face is 2.23 eV. Made ten times faster both ways, it raises the growth a few cycles later from 0.038 to 0.1, the most of 7 tried that pile up no residue. Over the last 20 of 200 more cycles the mean growth is 0.12 with that haste, and 0.043 without."}}, "r²SCAN+rVV10": {"outcomes": {"50 to 125 °C": "no growth of Mo, with solid C favoured", "150 °C": "unlimited growth, with solid C favoured; the precursor by itself deposits more if its residues can form Mo2C", "175 °C": "self-limited growth, with solid C favoured; the precursor by itself deposits more if its residues can form Mo2C", "200 °C": "no growth of Mo, with solid C favoured; the precursor by itself deposits more if its residues can form Mo2C", "225 to 250 °C": "unlimited growth, with solid C favoured; the precursor by itself deposits more if its residues can form Mo2C", "275 to 650 °C": "unlimited growth, with solid C favoured"}, "°C": [100, 150, 200, 250, 300, 350, 400], "Mo in a cycle": [0.015, 0.29, 0.077, 5.2, 87, 290, 760], "Mo from the precursor alone, with no sink for its carbon": [0.009, 0.44, 0.4, 2.2, 38, 220, 730], "the same if its residues can form solids": [0.0077, 1.3, 14, 12, 3.7, 1.3, 0.57], "Mo from the precursor alone, if its residues can form solids, and its carbon graphite, with no barrier": [0.0077, 1.3, 14, 12, 3.7, 1.3, 0.57], "still_changing_in_the_last_cycle": "175 to 200 and 475 to 525 °C", "earlier_cycles_that_did_grow_where_the_last_doesn't,_if_ten_or_more": {"200 °C": 56}, "C left in broken ligands by its first dose": [1.4, 2.5, 5.7, 5.8, 6.4, 6.3, 6.1], "at_125_°C_where_the_cycles_give_no_growth": {"left_on_each_nm2": {"N*": 14, "H*": 9.0, "O*": 3.2, "C*": 1.3}, "most_limiting_step": "CO* → CO(g), in the dose and purge of Mo(CO)6. Its barrier on the bare face is 2.42 eV. Made ten times faster both ways, it raises the growth a few cycles later from 0.12 to 0.33, the most of 4 tried that pile up no residue. Over the last 20 of 200 more cycles the mean growth is 0.32 with that haste, and 0.13 without."}}, "optB88-vdW": {"outcomes": {"50 to 75 °C": "no growth of Mo, with solid C favoured", "100 °C": "unlimited growth, with solid C favoured; the precursor by itself deposits more if its residues can form MoO2", "125 to 175 °C": "no growth of Mo, with solid C favoured; the precursor by itself deposits more if its residues can form Mo2C", "200 to 275 °C": "unlimited growth, with solid C favoured; the precursor by itself deposits more if its residues can form Mo2C", "300 to 650 °C": "unlimited growth, with solid C favoured"}, "°C": [100, 150, 200, 250, 300, 350, 400], "Mo in a cycle": [0.19, 0.0076, 0.95, 25, 86, 290, 1400], "Mo from the precursor alone, with no sink for its carbon": [0.2, 0.27, 0.37, 10, 74, 300, 1300], "the same if its residues can form solids": [1.7, 35, 630, 320, 73, 20, 7.2], "Mo from the precursor alone, if its residues can form solids, and its carbon graphite, with no barrier": [1.7, 35, 630, 320, 73, 20, 7.2], "still_changing_in_the_last_cycle": "100 to 150, 225 and 450 to 500 °C", "earlier_cycles_that_did_grow_where_the_last_doesn't,_if_ten_or_more": {"125 °C": 64, "150 °C": 21, "175 °C": 16}, "C left in broken ligands by its first dose": [2.2, 5.7, 6.4, 6.1, 5.9, 5.9, 5.3], "at_75_°C_where_the_cycles_give_no_growth": {"left_on_each_nm2": {"N*": 14, "H*": 8.0, "O*": 4.3, "C2*": 1.6}, "most_limiting_step": "None was confirmed. Making CO* → CO(g) ten times faster both ways raises the growth a few cycles later from 0.14 to 0.32, the most of 7 tried that pile up no residue, but that gain fades. Over the last 20 of 200 more cycles the mean growth is 0.17 with that haste, and 0.14 without. No other step was followed so long."}}, "RPBE": {"outcomes": {"50 to 125 °C": "unlimited growth, with solid C favoured; the precursor by itself deposits more if its residues can form Mo2C", "150 to 175 °C": "self-limited growth, with solid Mo2C favoured; the precursor by itself deposits more if its residues can form Mo2C", "225 to 650 °C": "unlimited growth, with solid Mo2C favoured"}, "°C": [100, 150, 200, 250, 300, 350, 400], "Mo in a cycle": [65, 8.9, 6.1, 31, 180, 300, 370], "Mo from the precursor alone, with no sink for its carbon": [12, 1.1, 1.1, 13, 98, 250, 370], "the same if its residues can form solids": [140, 7.6, 4.2, 2.7, 2.0, 1.6, 1.7], "Mo from the precursor alone, if its residues can form solids, and its carbon graphite, with no barrier": [140, 7.6, 4.2, 2.7, 2.0, 1.6, 1.7], "still_changing_in_the_last_cycle": "100 to 225 and 625 to 650 °C", "C left in broken ligands by its first dose": [3.9, 3.8, 5.0, 4.9, 4.8, 4.5, 3.7]}, "rev-vdW-DF2, if every adsorbate crowds every other": {"50 to 75 °C": "no growth of Mo, with solid C favoured", "100 °C": "unlimited growth, with solid C favoured", "125 °C": "unlimited growth, with solid C favoured; the precursor by itself deposits more if its residues can form Mo2C", "150 °C": "no growth of Mo, with solid C favoured; the precursor by itself deposits more if its residues can form Mo2C", "175 to 650 °C": "unlimited growth, with solid C favoured"}}, "one_simulated_cycle": {"about": "Cycle 100 of rev-vdW-DF2's simulation at 100 °C, on each nm². Only the largest amounts are given.", "doses": [{"dose": "Mo(CO)6", "gases_given_off_less_taken_up": {"CO(g)": 1.4, "Mo(CO)6(g)": -0.28}, "left_after_its_purge": {"N*": 14, "H*": 7.5, "O*": 6.3, "C2*": 3.0, "C*": 0.27, "Mo(CO)4*": 0.089}}, {"dose": "NH3", "gases_given_off_less_taken_up": {"CO(g)": 0.29}, "left_after_its_purge": {"N*": 14, "H*": 7.5, "O*": 6.3, "C2*": 3.0, "C*": 0.27}}]}, "simulated_window_up_to_400_°C": {"rev-vdW-DF2": "none", "r²SCAN+rVV10": "none", "optB88-vdW": "none", "RPBE": "none", "agreement": "No functional has one.", "rev-vdW-DF2, if every adsorbate crowds every other": "none", "self-limited growth, without the window's other conditions": {"rev-vdW-DF2": "none", "r²SCAN+rVV10": "175 °C", "optB88-vdW": "none", "RPBE": "150 to 200 °C"}}}